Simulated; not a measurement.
{"formula": "V2AlC", "space_group": "P6_3/mmc", "property": "dilute substitutional solute", "of": {"solute": "O", "on_the_site_of": "C"}, "method": {"name": "r²SCAN supercell, relaxed in a fixed cell and corrected for its strain", "program": "dft", "known_error": "In pure non-magnetic metals, plain r²SCAN missed 22 measured heats of solution by 0.13 eV on average and up to 0.5, 32 changes of volume by 0.6 Å³ and up to 3.8, with transition metals' the worst, and 18 bindings with a vacancy by 0.07 eV and up to 0.2, and all three heats at saturation were 0.3 to 0.7 eV too high; no compound was checked."}, "notes": ["One atom of O took the place of one of C in a supercell of 96 atoms that repeats every 10.0 Å, and the atoms were relaxed in the fixed cell.", "No site between the atoms was calculated. Each relaxation kept its starting symmetry, so a lower form with less would have been missed. Zero-point motion and the entropy of vibrations are left out."], "structure": {"cell": {"a": 2.885, "c": 13.116}, "sites": [["V", "4f", "1/3", "2/3", 0.5856], ["Al", "2c", "1/3", "2/3", 0.25], ["C", "2a", 0, 0, 0]], "relaxed_in": "r²SCAN", "starting_structure": "a calculated one from the Materials Project"}, "values": {"replaces": "C", "heat_of_solution_from_its_element_eV": -3.54, "chemical_potential_of_the_replaced_atom_for_that_heat_from_its_element_eV": -1.49, "heat_of_solution_at_saturation_eV": 1.62, "change_of_volume_Å3_per_solute_atom": -1.3}, "ground_state": {"method": "r²SCAN", "program": "dft", "energy_above_hull_meV_per_atom": 0, "magnetic_order": "none"}, "notes_on_the_results": {"notes": ["Its heat of solution on C is −3.54 eV, counted from O₂ molecules, so dissolving it gives off heat. That is for the growth of the host that favours the solute most, with a chemical potential, counted from the element at 0 K, of −1.49 eV for C, in equilibrium with solid V₃Al from our own calculations and solid VAl from the Materials Project. At saturation the heat on C is 1.62 eV, with chemical potentials, counted from the elements at 0 K, of −5.07 eV for O and −1.40 eV for C, in equilibrium with solid Al₂O₃ from the Materials Project, solid V₃Al from our own calculations and solid V₂C from the Materials Project. That heat depends on how stable solid V₃Al really is, for which only a predicted structure was used. The higher that is, the less dissolves there. The other elements' sites weren't calculated, and may be cheaper.", "Relaxing moves the nearest atoms: 6 V by 0.01 Å outwards on average. By the cell's stress and the host's bulk modulus, each atom of O would shrink the crystal by 1.3 Å³, or 11% of a mean atom's volume. No moment was put on the solute."]}, "run_times": {"this_property": ["Choice of a supercell: 2 s on 16 vCPUs (Intel Xeon).", "r²SCAN single point, 3 runs (8 atoms, 2,160 k-points): 7 to 13 s each on 4 vCPUs, summing to 32 s.", "r²SCAN single point, 2 runs (96 atoms): 40 s (18 k-points, spin-polarised) and 2.1 min (180 k-points) on 16 vCPUs.", "r²SCAN relaxation in a fixed cell (96 atoms, 18 k-points, 5 steps): 1.9 min on 4 vCPUs (Intel Xeon 6975P-C).", "r²SCAN relaxation in a fixed cell (96 atoms, 18 k-points, 4 steps): 27 s on 16 vCPUs (AMD EPYC).", "Together these used 62 vCPU-minutes.", "Its runs, timed or not, include those on the perfect crystal, but not any shared ones behind its elements' energies and its competing phases."]}}